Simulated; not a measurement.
{"material": "amorphous Si₀.₇Hf₀.₃O₂ on monolayer WSe₂", "family": "amorphous insulators on monolayer channels", "design": {"channel": "WSe2", "host": "Si", "guest": "Hf", "share": 0.3, "nitrogen": 0}, "what": "one cell of amorphous Si₀.₇Hf₀.₃O₂", "formula": "Hf11O74Si26", "method": "Quenched from the melt with the learned potential PET-MAD, which also gave the vibrations, and relaxed with its cell in r²SCAN (our DFT code). The gap with vibrations is from one snapshot, so its difference from the gap at rest is noisy. A gap is at Γ. It passes over one filled level for every 20 anions, and up to as many empty ones that are spread over fewer than ten atoms. The optical permittivity is from r²SCAN in VASP.", "check_against_measurements": {"summary": "This method failed its check, against 20 barriers for holes by photoemission on MoS₂ and WS₂ of one or more layers. A change of insulator was 1.31 eV off (root mean square), where 0.5 was allowed and predicting no change gives 1.28. The values were 1.0 eV off, and the worst, one each of TiO₂ and ZnO, 2.5 eV. Three changes of channel on silica were 0.95 eV off, against 0.57. Six conduction edges by internal photoemission were from 0.4 eV too low to 1.4 eV too high. These figures are from before hydrogen was tethered to the anions in the melt. The channel's gap, which the barrier for electrons subtracts, is unchecked, as are the density, the permittivity and the bonds.", "properties": {}}, "caveats": ["By our own rule, a cell is partly crystallised if its cations' strongest Bragg peak is over half a perfect crystal's. Glassy ones have 0.15 to 0.4 of it, and some lie between.", "The hybrid's gaps of these glasses can miss those of real films by about 2 eV either way. Silica's is 9.9 eV against a measured 8.9 (Afanas'ev and Stesmans, 2000)."], "quench_ps": 13.8, "partly_crystallised": false, "density_g_cm3": 3.914, "optical_permittivity_zz": 2.563, "gap_ev": {"r2scan": 5.406, "hse06": 6.572, "dielectric_dependent_pbe0": 8.76, "dielectric_dependent_pbe0_with_vibrations": 8.235}, "cations": {"Hf": {"anions_around": 5.364, "median_bond_angstrom": 2.063}, "Si": {"anions_around": 4.0, "median_bond_angstrom": 1.621}}, "largest_force_left_ev_angstrom": 0.02, "structure_from_learned_potential": {"lattice_angstrom": [[11.865, 0.0, 0.0], [0.0, 11.865, 0.0], [0.0, 0.0, 11.865]], "sites_fractional": [["O", 0.6173, 0.6452, 0.8195], ["Hf", 0.7014, 0.5343, 0.3818], ["O", 0.898, 0.8904, 0.2801], ["O", 0.3797, 0.8886, 0.056], ["Hf", 0.878, 0.6992, 0.9406], ["O", 0.6672, 0.4372, 0.9064], ["Hf", 0.377, 0.1035, 0.3406], ["O", 0.5494, 0.8498, 0.8407], ["O", 0.1396, 0.8946, 0.3411], ["Si", 0.2104, 0.1859, 0.6751], ["O", 0.8838, 0.2556, 0.3029], ["O", 0.5977, 0.2546, 0.8052], ["O", 0.4727, 0.1676, 0.21], ["Si", 0.2181, 0.2219, 0.0922], ["O", 0.9712, 0.3466, 0.9865], ["O", 0.5774, 0.2709, 0.0346], ["O", 0.4198, 0.0293, 0.8982], ["Si", 0.7941, 0.1988, 0.2175], ["Hf", 0.1702, 0.7374, 0.3155], ["O", 0.3108, 0.2471, 0.7397], ["O", 0.5948, 0.4479, 0.4735], ["Hf", 0.9381, 0.8414, 0.712], ["Si", 0.9112, 0.5614, 0.6951], ["O", 0.7803, 0.7984, 0.824], ["Si", 0.7602, 0.5862, 0.144], ["O", 0.5212, 0.8127, 0.4614], ["O", 0.0311, 0.7113, 0.2344], ["O", 0.2752, 0.3065, 0.182], ["Hf", 0.0534, 0.9332, 0.9678], ["Si", 0.9651, 0.4625, 0.0624], ["O", 0.6935, 0.883, 0.3436], ["O", 0.6775, 0.2691, 0.2253], ["O", 0.1932, 0.2465, 0.5526], ["O", 0.3011, 0.7407, 0.2125], ["O", 0.3007, 0.4665, 0.3433], ["Si", 0.6797, 0.1575, 0.7559], ["O", 0.2342, 0.5038, 0.8243], ["Si", 0.7964, 0.9685, 0.3289], ["O", 0.0686, 0.8322, 0.6142], ["Si", 0.3237, 0.9825, 0.6081], ["O", 0.6574, 0.5475, 0.2224], ["Si", 0.382, 0.8464, 0.1848], ["Si", 0.3231, 0.9938, 0.9879], ["O", 0.9762, 0.5746, 0.9896], ["O", 0.0859, 0.2284, 0.7292], ["O", 0.0304, 0.5586, 0.7626], ["O", 0.8197, 0.6871, 0.2189], ["Si", 0.3586, 0.3626, 0.2735], ["Si", 0.5576, 0.8882, 0.3526], ["O", 0.1609, 0.455, 0.6196], ["O", 0.2038, 0.1113, 0.293], ["O", 0.6174, 0.4683, 0.6912], ["O", 0.5055, 0.8303, 0.2382], ["Si", 0.1788, 0.9871, 0.2475], ["O", 0.6917, 0.6722, 0.4674], ["O", 0.4063, 0.4316, 0.5898], ["O", 0.813, 0.5497, 0.794], ["O", 0.855, 0.1997, 0.0951], ["O", 0.3437, 0.0565, 0.4986], ["O", 0.8581, 0.4896, 0.3808], ["O", 0.2087, 0.6712, 0.6856], ["O", 0.0761, 0.3745, 0.4288], ["O", 0.9949, 0.1161, 0.947], ["Si", 0.1833, 0.7643, 0.5884], ["O", 0.9208, 0.19, 0.5891], ["O", 0.2106, 0.9444, 0.9275], ["Si", 0.551, 0.2691, 0.1702], ["Si", 0.5912, 0.7277, 0.5407], ["Si", 0.9766, 0.2185, 0.0382], ["O", 0.3637, 0.2765, 0.386], ["O", 0.8437, 0.4732, 0.1333], ["O", 0.6443, 0.7914, 0.6494], ["O", 0.0036, 0.7893, 0.8661], ["O", 0.286, 0.1046, 0.0625], ["O", 0.517, 0.0138, 0.3655], ["Hf", 0.0272, 0.3309, 0.582], ["Si", 0.6758, 0.5241, 0.8021], ["Si", 0.5027, 0.9737, 0.8046], ["Si", 0.5302, 0.4909, 0.5856], ["O", 0.7431, 0.6416, 0.0224], ["O", 0.1787, 0.6907, 0.4729], ["O", 0.5078, 0.6266, 0.5815], ["O", 0.3209, 0.9546, 0.2477], ["O", 0.0165, 0.9756, 0.8013], ["O", 0.8027, 0.1735, 0.8131], ["O", 0.4551, 0.3938, 0.9036], ["O", 0.8956, 0.6864, 0.6473], ["O", 0.222, 0.0514, 0.6762], ["O", 0.6194, 0.0419, 0.7915], ["Si", 0.1602, 0.5507, 0.7226], ["Hf", 0.3046, 0.3609, 0.8582], ["Hf", 0.2774, 0.3901, 0.494], ["Si", 0.8212, 0.0926, 0.5687], ["O", 0.2845, 0.8547, 0.5834], ["O", 0.7691, 0.0673, 0.2407], ["O", 0.9141, 0.4476, 0.6193], ["O", 0.1097, 0.9606, 0.132], ["O", 0.4812, 0.3818, 0.2156], ["O", 0.7047, 0.148, 0.6178], ["Si", 0.6484, 0.7738, 0.7854], ["Hf", 0.9675, 0.3975, 0.305], ["O", 0.9252, 0.8163, 0.0654], ["O", 0.0498, 0.4485, 0.1686], ["Hf", 0.9539, 0.1223, 0.7717], ["O", 0.2183, 0.2907, 0.9747], ["Si", 0.9186, 0.78, 0.2016], ["Si", 0.5765, 0.3349, 0.9148], ["O", 0.0839, 0.2072, 0.1226], ["O", 0.4346, 0.9733, 0.6872], ["O", 0.8223, 0.0344, 0.4474], ["O", 0.8656, 0.999, 0.661]]}, "structure_after_r2scan": {"lattice_angstrom": [[11.703, 0.108, 0.053], [0.108, 11.78, -0.296], [0.053, -0.296, 11.943]], "sites_fractional": [["O", 0.6104, 0.6502, 0.814], ["Hf", 0.6998, 0.5267, 0.3704], ["O", 0.9073, 0.8896, 0.2803], ["O", 0.3921, 0.8918, 0.0505], ["Hf", 0.8762, 0.6955, 0.9367], ["O", 0.6579, 0.4488, 0.9067], ["Hf", 0.3784, 0.1038, 0.3406], ["O", 0.5448, 0.8553, 0.8357], ["O", 0.1489, 0.8897, 0.3372], ["Si", 0.2182, 0.1922, 0.6799], ["O", 0.8873, 0.2452, 0.3104], ["O", 0.5978, 0.259, 0.8138], ["O", 0.474, 0.1682, 0.2078], ["Si", 0.2128, 0.2242, 0.0925], ["O", 0.9589, 0.3377, 0.986], ["O", 0.5881, 0.2791, 0.0416], ["O", 0.4152, 0.0355, 0.8942], ["Si", 0.7931, 0.1926, 0.2259], ["Hf", 0.1819, 0.7309, 0.3085], ["O", 0.3165, 0.2562, 0.7481], ["O", 0.5963, 0.445, 0.4673], ["Hf", 0.9359, 0.8384, 0.7114], ["Si", 0.9067, 0.5605, 0.6933], ["O", 0.7782, 0.7994, 0.8225], ["Si", 0.7495, 0.5976, 0.1379], ["O", 0.5237, 0.8129, 0.4572], ["O", 0.0425, 0.7077, 0.2269], ["O", 0.2706, 0.3089, 0.1845], ["Hf", 0.0542, 0.9284, 0.9673], ["Si", 0.9472, 0.4591, 0.0604], ["O", 0.6997, 0.8765, 0.3444], ["O", 0.6775, 0.2707, 0.2369], ["O", 0.2027, 0.2474, 0.5587], ["O", 0.3086, 0.7404, 0.1984], ["O", 0.2948, 0.472, 0.347], ["Si", 0.6829, 0.1599, 0.7628], ["O", 0.2303, 0.5137, 0.83], ["Si", 0.8, 0.9649, 0.331], ["O", 0.0655, 0.8259, 0.6085], ["Si", 0.3277, 0.9821, 0.6045], ["O", 0.6468, 0.5668, 0.2206], ["Si", 0.3898, 0.846, 0.1758], ["Si", 0.3253, 0.9922, 0.9858], ["O", 0.9688, 0.5679, 0.9889], ["O", 0.0897, 0.2333, 0.7341], ["O", 0.024, 0.5663, 0.7656], ["O", 0.8271, 0.6863, 0.2142], ["Si", 0.3555, 0.3649, 0.2763], ["Si", 0.562, 0.8855, 0.3502], ["O", 0.1568, 0.4551, 0.6265], ["O", 0.2012, 0.1109, 0.2989], ["O", 0.6138, 0.4665, 0.6874], ["O", 0.5122, 0.8279, 0.2332], ["Si", 0.1795, 0.9852, 0.2476], ["O", 0.6947, 0.6653, 0.4623], ["O", 0.4045, 0.4369, 0.5865], ["O", 0.8082, 0.5506, 0.7932], ["O", 0.85, 0.1926, 0.1018], ["O", 0.343, 0.0494, 0.4935], ["O", 0.8604, 0.4808, 0.3704], ["O", 0.2076, 0.6711, 0.6821], ["O", 0.0836, 0.3683, 0.4345], ["O", 0.9969, 0.1101, 0.9506], ["Si", 0.1861, 0.7609, 0.5843], ["O", 0.9265, 0.1841, 0.5948], ["O", 0.2141, 0.9349, 0.9277], ["Si", 0.5531, 0.2703, 0.1742], ["Si", 0.5928, 0.7276, 0.5357], ["Si", 0.9705, 0.2147, 0.0422], ["O", 0.3611, 0.2797, 0.3845], ["O", 0.8181, 0.4747, 0.1139], ["O", 0.6461, 0.7924, 0.6459], ["O", 0.0006, 0.7866, 0.8633], ["O", 0.2818, 0.1047, 0.0628], ["O", 0.5222, 0.0145, 0.3627], ["Hf", 0.0304, 0.3244, 0.5857], ["Si", 0.6688, 0.5262, 0.7996], ["Si", 0.503, 0.9799, 0.8003], ["Si", 0.5305, 0.4922, 0.5805], ["O", 0.7352, 0.6597, 0.0218], ["O", 0.1892, 0.6871, 0.4658], ["O", 0.5085, 0.6293, 0.5771], ["O", 0.3252, 0.9564, 0.2414], ["O", 0.0208, 0.9705, 0.8009], ["O", 0.8079, 0.1744, 0.8185], ["O", 0.4475, 0.3945, 0.9253], ["O", 0.8895, 0.6819, 0.643], ["O", 0.2283, 0.0566, 0.6783], ["O", 0.6229, 0.0447, 0.7952], ["Si", 0.1571, 0.5564, 0.7276], ["Hf", 0.2977, 0.3698, 0.8707], ["Hf", 0.2718, 0.3963, 0.495], ["Si", 0.824, 0.09, 0.5739], ["O", 0.2868, 0.8527, 0.5866], ["O", 0.7657, 0.0621, 0.2468], ["O", 0.9125, 0.4424, 0.6187], ["O", 0.1102, 0.9593, 0.1326], ["O", 0.4799, 0.3851, 0.2211], ["O", 0.7064, 0.1497, 0.6252], ["Si", 0.6466, 0.7762, 0.7809], ["Hf", 0.9779, 0.3828, 0.3079], ["O", 0.931, 0.813, 0.0644], ["O", 0.0294, 0.4471, 0.168], ["Hf", 0.9616, 0.1201, 0.7746], ["O", 0.2094, 0.2918, 0.9781], ["Si", 0.9274, 0.7769, 0.1974], ["Si", 0.5752, 0.3419, 0.9251], ["O", 0.0775, 0.2122, 0.1288], ["O", 0.4424, 0.9799, 0.6799], ["O", 0.8247, 0.0322, 0.4507], ["O", 0.8675, 0.9967, 0.6629]]}, "run_times": ["r²SCAN and HSE06 on the channel in our DFT code, 2 runs (3 to 12 atoms): 24 to 45 s each on 16 vCPUs (AMD EPYC, Intel Xeon).", "melt, quench and vibrations of the glass with PET-MAD, 6 runs (111 atoms): 2,100 to 2,562 s each on 4 vCPUs (AMD EPYC).", "r²SCAN relaxation of the glass in our DFT code, 6 runs (111 atoms): 136 to 384 s each on 16 vCPUs (AMD EPYC, Intel Xeon).", "levels of the glass in our DFT code, once with HSE06 and twice with dielectric-dependent PBE0, 6 runs (111 atoms): 381 to 595 s each on 16 vCPUs (AMD EPYC, Intel Xeon).", "melt and quench of the film with PET-MAD, 16 runs (141 atoms): 845 to 2,476 s each on 4 vCPUs (AMD EPYC, Intel Xeon).", "relaxation of the sheet on the film with PET-MAD and D3, 16 runs (177 atoms): 141 to 790 s each on 4 vCPUs (AMD EPYC, Intel Xeon).", "r²SCAN+rVV10 relaxation of the stack in our DFT code, 16 runs (177 atoms): 93 to 211 s each on 16 vCPUs (AMD EPYC)."]}